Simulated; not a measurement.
{"formula": "LiNiPO4", "space_group": "Pnma", "property": "relaxed structure and ground state", "method": {"name": "r²SCAN+U (U = 2.4 eV on Ni)", "program": "dft", "in_general": "The crystal is relaxed with density functional theory in a plane-wave PAW code, using r²SCAN+U, with spin. That is r²SCAN, a meta-GGA functional, with Dudarev's U of 1.4 eV on Ti, 1 eV on V, 1 eV on Cr, 1.7 eV on Mn, 2.5 eV on Fe, 2.3 eV on Co, 2.4 eV on Ni, 2.7 eV on Mo and 3 eV on W. DFT starts from a learned potential's guess (PET-MAD or PET-OMat) where that lies near the starting structure, and from the starting structure too where the guess goes far. A few collinear magnetic orders are tried wherever a moment survives, and the relaxation keeps the starting symmetry unless such an order, or an order of the orbitals, lowers it. All this is at 0 K, for perfectly ordered crystals, without zero-point energy, spin–orbit coupling or long-range dispersion forces. Each U acts on the metal's d orbitals, made orthogonal to its neighbours' orbitals. Shinagawa et al. fitted the values to oxides' enthalpies and cathodes' voltages (2026, arXiv:2611.35542), and we refitted V's and Fe's to measured enthalpies, since theirs act on other orbitals and are too strong on these. With a U the d electrons can settle in several states. So where a magnetic ion's electrons have a choice of orbitals, or a magnet has little or no gap, the DFT code searches for the lowest state within the cell. Where its orbitals have less symmetry than the crystal, the atoms are free to follow. Bonding puts some charge into orbitals that are formally empty, most often under 0.4 of an electron for each orbital and spin, but up to about 0.75 in those that point at the anions around trivalent or tetravalent Mn or Ni. So a d shell's printed occupations add up to more than its ion's count, by about 0.3 for a divalent ion in an oxide, 1 for a trivalent one, 2 for a tetravalent one, and 2 to 4.5 where it is formally empty.", "caveats": ["The reference energies of O₂, F₂, Cl₂ and each metal with a U, and most values of U, were fitted to measured formation enthalpies, which may have included this crystal's."]}, "structure": {"cell": {"a": 10.036, "b": 5.852, "c": 4.676}, "sites": [["Li", "4a", 0, 0, 0], ["Ni", "4c", 0.2253, 0.25, 0.4828], ["P", "4c", 0.4065, 0.25, 0.917], ["O", "4c", 0.0496, 0.25, 0.703], ["O", "4c", 0.4017, 0.25, 0.2424], ["O", "8d", 0.165, 0.5417, 0.2758]], "relaxed_in": "r²SCAN+U (U = 2.4 eV on Ni)", "starting_structure": "a measured one from the Crystallography Open Database", "before_relaxation": {"space_group": "Pnma", "cell": {"a": 10.032, "b": 5.854, "c": 4.677}, "sites": [["Li", "4a", 0, 0, 0], ["Ni", "4c", 0.2244, 0.25, 0.4825], ["P", "4c", 0.4057, 0.25, 0.9167], ["O", "4c", 0.0508, 0.25, 0.6978], ["O", "4c", 0.3992, 0.25, 0.2427], ["O", "8d", 0.1668, 0.5439, 0.2783]]}}, "values": {"volume_Å3_per_atom": 9.81, "density_g_per_cm3": 3.88, "formation_energy_eV_per_atom": -2.264, "band_gap_eV": 4.31, "least_direct_gap_eV": 4.38, "magnetic_order": "antiferromagnetic", "net_spin_moment_μB_per_formula_unit": 0.0, "largest_atomic_spin_moment_μB": 1.73}, "measured": ["Measured at an unlisted temperature: a = 10.032 Å, b = 5.854 Å and c = 4.677 Å (Abrahams and Easson, Acta Crystallographica C, 1993; COD 2001689). The relaxed volume is the same. In the measured cell, the relaxed fractional coordinates put every atom within 0.03 Å of its measured place."], "notes_on_the_results": {"notes": ["Relaxed LiNiPO₄: space group Pnma, 28 atoms in the primitive cell, 9.81 Å³ per atom, 3.88 g/cm³", "Neighbours: Li has 6 O (2 at 2.08, 2 at 2.11 and 2 at 2.14 Å) [LiO₆ octahedron, angles 72 to 108°]. Ni has 6 O at 2.04 to 2.14 Å [NiO₆ octahedron, angles 69 to 112°]. P has 4 O (1 at 1.52, 1 at 1.54 and 2 at 1.56 Å). O1 has 1 P at 1.54 Å, 1 Ni at 2.04 Å and 2 Li at 2.08 Å. O2 has 1 P at 1.52 Å, 1 Ni at 2.10 Å and 2 Li at 2.14 Å. O3 has 1 P at 1.56 Å, 2 Ni at 2.05 and 2.14 Å and 1 Li at 2.11 Å. The shortest Li–Li distance is 2.93 Å, Li–Ni 3.12 Å and Ni–Ni 3.78 Å.", "Formation energy: −2.264 eV per atom, from bcc Li (space group Im-3m), Ni's fitted energy, black P (space group Cmce; measured enthalpies usually start from red P or else from white P, which lies higher) and O₂'s fitted energy.", "Magnetism: antiferromagnetic, with no net moment. Spins are opposed in all of the Ni–Ni pairs at 3.78 Å and in none at 4.68 Å. The spins form alternating (010) layers, 2.9 Å apart. The moments within atomic spheres, whose radii are about 0.4 of each atom's shortest bond and so grow with it, are Ni ±1.73 μB.", "This is the lowest state found from 15 collinear starts. On the structure relaxed from parallel spins, rougher runs with fewer k-points give the states these energies in meV per Ni, by the share of Ni–Ni pairs that are opposed: this order (all at 3.78 Å, none at 4.68 Å and none at 5.47 Å), −8.1; half at 3.78 Å, none at 4.68 Å and none at 5.47 Å, −6.5; half at 3.78 Å, none at 4.68 Å and half at 5.47 Å, −6.3; half at 3.78 Å, all at 4.68 Å and all at 5.47 Å, −6.3; parallel, 0. With the full k-points, and relaxed only where that promised a gain, this state lies 8.1 meV per Ni below parallel spins. Relaxing this order promised next to no gain, so its structure is the one to which the parallel start relaxed. The list leaves out further states, from −6.1 up.", "Occupations of the d shells' natural orbitals, out of 1 for each spin, with U = 2.4 eV on Ni: Ni, majority 1.00 × 5 and minority 1.00 × 3, 0.12 × 2.", "Band gap (r²SCAN+U): 4.31 eV, indirect, from a point near k = (0, 0.07, 0.33) to the zone-boundary point k = (0, 0.5, 0.5). The least direct gap is 4.38 eV, at a point near k = (0, 0.4, 0.5). Here k is in the reciprocal axes of the conventional cell."]}, "run_times": {"this_calculation": ["The learned potential PET-OMat, first guess at the structure, which DFT may not use (28 atoms): 10 s on 4 vCPUs (AMD EPYC).", "r²SCAN+U single point, 11 runs (28 atoms): from 7 s (24 k-points, light settings) to 19 s (36 k-points, spin-polarised) on 4 vCPUs, summing to 2.3 min.", "r²SCAN+U single point, 11 runs (spin-polarised): from 7 s (56 atoms, 15 k-points, light settings) to 21 s (28 atoms, 144 k-points) on 16 vCPUs, summing to 2.1 min.", "r²SCAN+U relaxation (28 atoms, 36 k-points, spin-polarised, 5 steps): 9 s on 16 vCPUs (AMD EPYC).", "r²SCAN+U single point with band energies, 2 runs (28 atoms, 144 k-points, spin-polarised): 41 s (bands at 36 k-points) and 61 s (bands at 73 k-points) on 16 vCPUs (Intel Xeon).", "Together these used 73 vCPU-minutes."]}}